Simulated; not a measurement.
{"formula": "TlLaCl4", "space_group": "Pnma", "property": "Bader charges", "method": {"name": "r²SCAN+rVV10, with Bader's analysis of the density", "program": "our DFT code", "known_error": "In our tests on over 100 crystals, our DFT code's and VASP's mean charges of an element differed by 0.01 e in the median, and by about 0.3 e at most, in perchlorates, where our DFT code's match a calculation with all the electrons."}, "notes": ["A Bader charge is not an oxidation state: in a salt it's usually smaller, and in an alloy it also counts how the atoms share the space.", "Our own script averages the atoms' charges, and gives any maximum of the density on a bond between two like atoms of a non-metal or metalloid to those atoms.", "The values leave out spin–orbit coupling.", "The remaining notes are on the crystal's structure and ground state.", "Without spin–orbit coupling, the gap in r²SCAN+rVV10 of a halide of Tl or Pb is typically about 10% too narrow."], "values": {"mean_charges_e": {"Tl": 0.76, "La": 2.14, "Cl": -0.72}, "mean_basin_volumes_Å3": {"Tl": 29.9, "La": 19.7, "Cl": 27.7}}, "structure": {"cell": {"a": 7.677, "b": 4.36, "c": 19.158}, "sites": [["Tl", "4c", 0.2181, 0.25, 0.206], ["La", "4c", 0.2511, 0.25, 0.9398], ["Cl", "4c", 0.009, 0.25, 0.0632], ["Cl", "4c", 0.0867, 0.25, 0.8021], ["Cl", "4c", 0.0971, 0.25, 0.3619], ["Cl", "4c", 0.1431, 0.25, 0.5394]], "relaxed_in": "r²SCAN+rVV10", "starting_structure": "a calculated one from the Alexandria database"}, "ground_state": {"method": "r²SCAN+rVV10", "program": "our DFT code", "energy_above_hull_meV_per_atom": 0, "magnetic_order": "none"}, "run_times": {"this_property": ["Our DFT code, r²SCAN+rVV10 single point with Bader charges (24 atoms, 56 k-points): 42 s on 16 vCPUs (Intel Xeon)."]}}